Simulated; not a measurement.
{"formula": "CsCaCuBr4", "space_group": "P2_1/m", "property": "band gap", "method": {"name": "HSE06, without phonons or spin–orbit coupling, but for the values that name the coupling", "program": "dft"}, "notes": ["Coordinates of k are in the reciprocal axes of the conventional cell.", "The remaining notes are on the crystal's structure and ground state.", "r²SCAN binds monovalent Cu in halides too weakly against divalent Cu and the metal, by 0.3 to 0.5 eV for each Cu atom in our tests against measurement. So it makes the real CuCl, CuBr and CuI unstable, and halides with less Cu too stable."], "structure": {"cell": {"a": 6.553, "b": 7.316, "c": 9.487, "beta": 108.24}, "sites": [["Cs", "2e", 0.1813, 0.25, 0.446], ["Ca", "2e", 0.6691, 0.25, 0.946], ["Cu", "2e", 0.1168, 0.25, 0.8243], ["Br", "2e", 0.1203, 0.25, 0.0777], ["Br", "2e", 0.758, 0.25, 0.6526], ["Br", "4f", 0.3343, 0.5108, 0.7939]], "relaxed_in": "r²SCAN+rVV10", "starting_structure": "a calculated one from the Alexandria database"}, "values": {"band_gap_eV": 4.12, "gap_type": "indirect", "valence_top_at": "zone-boundary point k = (0.5, 0, −0.5)", "conduction_bottom_at": "Γ", "least_direct_gap_eV": 4.22, "least_direct_gap_at": "Γ", "band_gap_with_spin_orbit_eV": 4.11}, "ground_state": {"method": "r²SCAN+rVV10", "program": "dft", "energy_above_hull_meV_per_atom": 37, "band_gap_eV": 2.95, "magnetic_order": "none"}, "notes_on_the_results": {"notes": ["The gap with spin–orbit coupling is HSE06's, less the 0.01 eV that the coupling takes from the gap in r²SCAN on this structure."], "on_the_method": {"known_error": "In our tests on ten ionic halides to which it gave 4 to 6 eV, HSE06 was 1.1 to 2.6 eV narrower than the measured band gap."}}, "run_times": {"this_property": ["HSE06 single point with band energies (14 atoms, 24 k-points, bands at 4 k-points): 35 s on 16 vCPUs (Intel Xeon).", "r²SCAN single point, 2 runs (14 atoms): 16 s (24 k-points) and 30 s (90 k-points) on 4 vCPUs (Intel Xeon).", "r²SCAN single point with band energies (14 atoms, 24 k-points, bands at 71 k-points): 12 s on 16 vCPUs (Intel Xeon).", "r²SCAN single point with band energies (14 atoms, 24 k-points, bands at 20 k-points): 14 s on 4 vCPUs (Intel Xeon).", "r²SCAN+SOC single point with band energies (14 atoms, 24 k-points, with a search for the band edges over many further k-points): 12 s on 16 vCPUs (AMD EPYC).", "Together these used 20 vCPU-minutes.", "Of these, the runs added for a study of the band edges with spin–orbit coupling (methods run: r²SCAN, r²SCAN+SOC) used 10 vCPU-minutes.", "A calculation may also rest on runs that weren't added for it."]}}